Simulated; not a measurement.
{"formula": "Cr(NH3)F3", "space_group": "Aem2", "property": "Bader charges", "method": {"name": "r²SCAN+U+rVV10 (U = 1 eV on Cr), with Bader's analysis of the density", "program": "our DFT code", "known_error": "In our tests on over 100 crystals, our DFT code's and VASP's mean charges of an element differed by 0.01 e in the median, and by about 0.3 e at most, in perchlorates, where our DFT code's match a calculation with all the electrons."}, "notes": ["A Bader charge is not an oxidation state: in a salt it's usually smaller, and in an alloy it also counts how the atoms share the space.", "Our own script averages the atoms' charges, and gives any maximum of the density on a bond between two like atoms of a non-metal or metalloid to those atoms.", "The remaining notes are on the crystal's structure and ground state.", "In our tests on five chlorides and bromides, the gap in r²SCAN with a U was up to 1.5 eV too narrow. We have tested no fluoride, whose gap may be several eV too narrow.", "r²SCAN+U+rVV10 can choose the wrong magnetic order, or give one to a crystal that really has none."], "structure": {"cell": {"a": 5.37, "b": 5.388, "c": 9.885}, "sites": [["Cr", "4c", 0.2482, 0.25, 0], ["N", "4c", 0.3057, 0.25, 0.2042], ["H", "4c", 0.4894, 0.25, 0.2318], ["H", "8d", 0.2249, 0.0975, 0.2472], ["F", "4a", 0, 0, 0.0255], ["F", "4b", 0.5, 0, 0.477], ["F", "4c", 0.1934, 0.25, 0.8109]], "relaxed_in": "r²SCAN+U+rVV10 (U = 1 eV on Cr)", "starting_structure": "a guess, made by putting other elements into another crystal's structure, and relaxing or resizing it with learned potentials"}, "values": {"mean_charges_e": {"Cr": 2.04, "N": -1.21, "H": 0.46, "F": -0.74}, "mean_basin_volumes_Å3": {"Cr": 7.6, "N": 13.9, "H": 2.7, "F": 14.0}}, "ground_state": {"method": "r²SCAN+U+rVV10", "program": "our DFT code", "energy_above_hull_meV_per_atom": 0, "magnetic_order": "antiferromagnetic"}, "run_times": {"this_property": ["Our DFT code, r²SCAN+U+rVV10 single point with Bader charges (16 atoms, 256 k-points, spin-polarised): 19 s on 16 vCPUs (AMD EPYC)."]}}